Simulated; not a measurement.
{"material": "amorphous B₅₁Zr₂₅Y₂₄ oxide", "family": "silicate glasses and oxynitrides", "design": {"base": "B", "second": "Zr", "second_percent": 25, "third": "Y", "third_percent": 24, "fourth": null, "fourth_percent": 0, "nitrogen": 0}, "nominal_atomic_percent": {"B": 19.43, "O": 61.9, "Y": 9.14, "Zr": 9.52}, "method": "One cell of this glass, which learned potentials quenched from the melt and DFT then relaxed. One cell's values scatter about the glass's. Springs kept the hot anions from pairing. So fast a quench leaves more disorder than a real glass has, and the composition may really crystallise or unmix. VASP then calculated the cells in r²SCAN+rVV10 at one k-point, without spin. A cell counts as relaxed if no force is over 0.15 eV/Å. A learned potential proposes how the ions follow a strain or a field, and directions in which it slides are pinned. That can leave one cell's modulus a fifth too high. The moduli are Voigt's averages, an upper bound. Neighbours are counted within 1.32 times the cation's usual distance to its three nearest anions, and their means are over the cations. The mean bond length averages each kind of bond's median. The formation energy is from the elements' crystals and molecules, whose runs had their own cutoff and k-meshes, with no correction. The electrons' responses are plain r²SCAN's. The spectrum is of independent electrons on a finer mesh, with the empty bands raised by HSE06's shift. Tauc's line is fitted where α is 30,000 to 200,000 per cm, and no gap is given where it ends well below the cells' lowest transitions. The index is at 633 nm, from ε∞ in a finite field, with that spectrum's dispersion.", "check_against_measurements": {"summary": "Against measurements on dense films and bulk glasses of oxides and oxynitrides, this method's mean error, and its root-mean-square error in a change, were: density 1% low and 5% (45 cases); Young's modulus 18% low and 21% (29 cases); index 1% high and 3% (34 cases); dielectric constant κ 3% low and 37% (76 cases); Tauc gap 13% low and 23% (31 cases, and 1 with no value). Over amorphous materials of all sorts, they were 1% high and 2% for 50 bond lengths, and 1% high and 13% for 53 coordination numbers. No formation energy or thermal conductivity was compared.", "properties": {"density": {"bar": "met", "least_change_taken_as_resolved": "12%"}, "Young's modulus": {"bar": "missed, with an error in a change of 21% (23% among films), against a bar of 11% and 64% for predicting no change", "least_change_taken_as_resolved": "26%"}, "refractive index": {"bar": "missed, with an error in a change of 4.1% among films, against a bar of 3.5% and 19% for predicting no change", "least_change_taken_as_resolved": "7%"}, "dielectric constant κ": {"bar": "missed, with an error in a change of 37% (45% among films), against a bar of 15% and 90% for predicting no change", "least_change_taken_as_resolved": "57%"}, "Tauc gap": {"bar": "missed, with an error in a change of 23%, against a bar of 9% and 39% for predicting no change", "least_change_taken_as_resolved": "26%"}, "mean bond length": {"bar": "missed, with an error in a change of 2.7% among films, against a bar of 2% and 22% for predicting no change", "least_change_taken_as_resolved": "4%"}, "mean coordination number": {"bar": "missed, with an error in a change of 13% (15% among films), against a bar of 10% and 69% for predicting no change", "least_change_taken_as_resolved": "17%"}}}, "atoms_in_the_cell": {"B": 19, "O": 60, "Y": 9, "Zr": 9}, "density_g_per_cm3": 4.128, "youngs_modulus_gpa": 96.229, "mean_coordination": 4.946, "mean_bond_length_angstrom": 1.964, "formation_energy_ev_per_atom": -3.181, "static_dielectric_constant": 12.596, "refractive_index": 1.869, "tauc_gap_ev": 5.624, "bulk_modulus_gpa": 75.054, "shear_modulus_gpa": 37.405, "electronic_dielectric_constant": 3.411, "hse06_gap_between_levels_at_gamma_ev": 5.238, "failures": [], "structure_from_the_learned_potential": {"cubic_cell_side_angstrom": 10.444, "positions_angstrom": {"B": [[1.018, 5.242, 9.09], [3.822, 3.942, 7.991], [1.254, 8.681, 1.691], [1.312, 2.561, 3.539], [0.598, 6.413, 2.487], [1.681, 7.699, 6.383], [7.652, 5.886, 6.026], [6.666, 8.063, 6.987], [0.422, 0.833, 7.11], [9.184, 5.383, 8.261], [8.928, 10.341, 1.961], [3.886, 5.606, 6.242], [4.543, 4.649, 3.972], [4.856, 5.753, 0.527], [4.82, 9.632, 10.357], [1.134, 2.914, 9.937], [9.112, 1.739, 6.64], [9.192, 7.299, 3.905], [4.698, 2.119, 2.142]], "O": [[5.683, 4.781, 1.062], [2.098, 9.133, 2.678], [5.36, 1.38, 9.011], [4.066, 9.311, 9.268], [4.817, 4.114, 8.89], [1.876, 1.789, 9.971], [0.024, 4.88, 8.131], [3.506, 5.646, 0.521], [4.071, 6.928, 6.087], [1.979, 8.468, 5.275], [5.732, 3.827, 3.692], [7.23, 0.623, 3.993], [1.247, 2.818, 2.193], [7.083, 7.155, 6.0], [0.526, 10.442, 8.366], [4.263, 10.246, 1.007], [7.611, 5.052, 4.989], [0.326, 5.259, 1.593], [1.845, 1.312, 3.822], [7.986, 1.398, 7.514], [7.695, 3.099, 10.127], [2.044, 8.26, 7.642], [0.357, 7.662, 1.777], [1.655, 0.831, 6.428], [4.362, 1.302, 3.166], [6.229, 7.657, 8.163], [6.04, 1.989, 1.708], [1.357, 9.359, 0.465], [1.248, 6.516, 9.391], [5.575, 8.927, 3.458], [8.561, 5.56, 7.028], [8.641, 5.641, 9.434], [8.346, 0.651, 0.975], [10.261, 2.951, 10.302], [3.368, 5.211, 7.494], [6.18, 9.414, 0.123], [1.103, 3.418, 4.558], [7.958, 6.067, 1.3], [7.861, 7.154, 3.585], [4.225, 0.377, 6.485], [10.1, 6.292, 3.693], [9.418, 8.458, 4.594], [9.143, 8.605, 9.28], [9.744, 0.457, 6.154], [1.029, 6.527, 6.264], [5.35, 6.858, 10.373], [6.735, 9.356, 6.496], [3.432, 4.021, 3.354], [4.9, 6.001, 3.504], [4.225, 4.586, 5.421], [10.129, 0.085, 2.533], [8.008, 9.323, 2.35], [8.141, 3.797, 2.646], [1.707, 4.176, 9.684], [10.253, 2.12, 7.522], [1.986, 6.29, 2.921], [3.318, 2.807, 7.491], [3.878, 2.663, 1.177], [8.834, 2.725, 5.627], [5.899, 2.315, 5.833]], "Y": [[3.495, 2.135, 5.289], [3.995, 7.204, 8.546], [10.358, 4.801, 5.597], [7.467, 7.539, 10.152], [2.903, 0.636, 8.234], [0.63, 10.049, 4.564], [3.533, 7.745, 3.905], [9.078, 1.297, 9.444], [2.29, 0.818, 1.611]], "Zr": [[0.597, 8.521, 9.196], [6.192, 10.391, 2.025], [2.369, 4.58, 1.789], [5.725, 2.973, 10.264], [8.961, 4.37, 0.848], [6.844, 5.451, 2.892], [7.344, 9.033, 4.44], [6.01, 0.867, 7.18], [7.265, 2.633, 4.366]]}}, "structure_relaxed_by_dft": {"cubic_cell_side_angstrom": 10.388, "positions_angstrom": {"B": [[0.971, 5.176, 9.049], [3.775, 3.943, 7.923], [1.257, 8.631, 1.685], [1.305, 2.553, 3.48], [0.603, 6.367, 2.461], [1.702, 7.656, 6.397], [7.557, 5.808, 5.992], [6.611, 7.971, 6.997], [0.425, 0.815, 7.038], [9.105, 5.34, 8.205], [8.906, 10.264, 1.955], [3.826, 5.591, 6.209], [4.471, 4.616, 3.926], [4.828, 5.809, 0.573], [4.862, 9.62, 10.26], [1.101, 2.833, 9.879], [9.065, 1.734, 6.609], [9.164, 7.243, 3.894], [4.696, 2.166, 2.12]], "O": [[5.617, 4.783, 1.045], [2.106, 9.078, 2.674], [5.258, 1.395, 8.939], [4.101, 9.256, 9.185], [4.818, 4.181, 8.766], [1.866, 1.722, 9.9], [10.381, 4.794, 8.093], [3.48, 5.679, 0.365], [4.058, 6.908, 6.071], [1.982, 8.42, 5.279], [5.642, 3.773, 3.626], [7.216, 0.622, 3.985], [1.233, 2.811, 2.131], [7.024, 7.093, 5.98], [0.535, 10.339, 8.274], [4.289, 10.186, 0.99], [7.453, 4.972, 4.963], [0.323, 5.218, 1.56], [1.85, 1.305, 3.759], [7.938, 1.369, 7.479], [7.642, 3.098, 10.033], [2.08, 8.199, 7.659], [0.337, 7.629, 1.767], [1.659, 0.832, 6.351], [4.366, 1.315, 3.126], [6.216, 7.524, 8.182], [6.023, 2.026, 1.656], [1.425, 9.279, 0.442], [1.14, 6.457, 9.365], [5.568, 8.886, 3.437], [8.49, 5.475, 6.969], [8.603, 5.686, 9.374], [8.275, 0.716, 1.067], [10.177, 2.847, 10.238], [3.254, 5.193, 7.441], [6.24, 9.493, 0.04], [1.088, 3.39, 4.513], [7.929, 6.01, 1.312], [7.829, 7.087, 3.599], [4.211, 0.348, 6.391], [10.076, 6.232, 3.685], [9.392, 8.41, 4.576], [9.073, 8.828, 9.406], [9.684, 0.448, 6.082], [1.008, 6.504, 6.287], [5.334, 6.999, 0.173], [6.682, 9.273, 6.525], [3.355, 3.999, 3.309], [4.842, 5.971, 3.459], [4.15, 4.563, 5.379], [10.147, 0.022, 2.452], [7.988, 9.234, 2.326], [8.09, 3.761, 2.641], [1.669, 4.119, 9.661], [10.211, 2.085, 7.494], [2.01, 6.263, 2.843], [3.281, 2.79, 7.455], [3.851, 2.694, 1.147], [8.793, 2.738, 5.615], [5.859, 2.325, 5.822]], "Y": [[3.474, 2.138, 5.246], [3.978, 7.105, 8.631], [10.346, 4.745, 5.615], [7.463, 7.559, 10.18], [2.899, 0.584, 8.17], [0.662, 9.98, 4.522], [3.546, 7.731, 3.887], [9.028, 1.121, 9.401], [2.33, 0.804, 1.588]], "Zr": [[0.58, 8.472, 9.174], [6.204, 10.384, 2.006], [2.363, 4.56, 1.686], [5.684, 2.998, 10.154], [8.906, 4.301, 0.847], [6.78, 5.424, 2.871], [7.313, 8.977, 4.449], [5.97, 0.848, 7.146], [7.215, 2.646, 4.361]]}}, "run_times": ["melt and quench on the learned potential PET-MAD-S 1.6 (with VASP's single points, to correct its pressure), 6 runs (97 to 100 atoms): 5,645 to 7,369 s each on 4 vCPUs (AMD EPYC).", "r²SCAN+rVV10 relaxation in VASP, 6 runs (97 to 100 atoms): 272 to 1,552 s each on 16 vCPUs (AMD EPYC).", "r²SCAN response to a field in VASP, 4 runs (97 to 100 atoms): 928 to 1,736 s each on 16 vCPUs (AMD EPYC, Intel Xeon).", "r²SCAN+rVV10 force constants in VASP, 4 runs (97 to 100 atoms): 486 to 904 s each on 16 vCPUs (AMD EPYC).", "r²SCAN+rVV10 elastic constants in VASP, 5 runs (97 to 100 atoms): 769 to 1,232 s each on 16 vCPUs (AMD EPYC).", "HSE06 levels in VASP, 4 runs (97 to 100 atoms): 147 to 348 s each on 16 vCPUs (AMD EPYC, Intel Xeon).", "r²SCAN optical spectrum in VASP, 4 runs (97 to 100 atoms): 496 to 1,008 s each on 16 vCPUs (AMD EPYC).", "r²SCAN+rVV10 elastic constants in VASP, with no result: 1,916 s on 16 vCPUs (AMD EPYC)."]}